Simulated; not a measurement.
{"formula": "TaNbCr4", "space_group": "F-43m", "property": "Bader charges", "method": {"name": "r²SCAN, with Bader's analysis of the density", "program": "our DFT code", "known_error": "In our tests on over 100 crystals, our DFT code's and VASP's mean charges of an element differed by 0.01 e in the median, and by about 0.3 e at most, in perchlorates, where our DFT code's match a calculation with all the electrons."}, "notes": ["A Bader charge is not an oxidation state: in a salt it's usually smaller, and in an alloy it also counts how the atoms share the space.", "Our own script averages the atoms' charges, and gives any maximum of the density on a bond between two like atoms of a non-metal or metalloid to those atoms.", "Electrons between the atoms, as in an electride, count as an atom's unless the density has a maximum there.", "The values leave out spin–orbit coupling.", "The remaining notes are on the crystal's structure and ground state.", "r²SCAN puts the magnetic metals Cr, Fe and Co too low in energy beside many of their compounds, so one that has been made can seem unstable, most of all where that element is among its competing phases."], "structure": {"cell": {"a": 6.903}, "sites": [["Ta", "4a", 0, 0, 0], ["Nb", "4c", 0.25, 0.25, 0.25], ["Cr", "16e", 0.625, 0.625, 0.625]], "relaxed_in": "r²SCAN", "starting_structure": "a calculated one from the Open Quantum Materials Database"}, "values": {"mean_charges_e": {"Ta": 0.68, "Nb": 0.83, "Cr": -0.38}, "mean_basin_volumes_Å3": {"Ta": 15.6, "Nb": 14.5, "Cr": 13.0}}, "ground_state": {"method": "r²SCAN", "program": "our DFT code", "energy_above_hull_meV_per_atom": 106, "magnetic_order": "none"}, "run_times": {"this_property": ["Our DFT code, r²SCAN single point with Bader charges (6 atoms, 10×10×10 k-mesh): 21 s on 4 vCPUs (AMD EPYC)."]}}